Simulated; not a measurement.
{"formula": "FeCuGe4", "space_group": "I4/mcm", "property": "electric field gradients and quadrupole couplings", "method": {"name": "r²SCAN", "program": "dft", "known_error": "In our tests on 74 crystals, none a known magnet or with a U, 83 quadrupole couplings lay typically 10% from the measured ones, but small ones can be far off, and in four salts with nearly degenerate d orbitals Fe's Mössbauer splittings were mostly 1.6 to 3 times too large."}, "notes": ["The gradients are for atoms at rest. Vzz is the tensor's principal value of largest size. A coupling is the size of eQVzz/h, for the isotope's tabulated quadrupole moment Q (Stone, IAEA, INDC(NDS)-0833, 2021).", "The gradients are those of the magnetic state, whose order, uneven filling of the orbitals or slight distortion can give a site a gradient or an asymmetry that the structure's symmetry forbids. Where it makes a site's atoms differ, the largest is given. An NQR line leaves out the hyperfine field of that order, which would split it.", "The remaining notes are on the crystal's structure and ground state.", "r²SCAN puts the magnetic metals Cr, Fe and Co too low in energy beside many of their compounds, so one that has been made can seem unstable, most of all where that element is among its competing phases.", "r²SCAN can give a metal moments that are too large, or that the real one lacks, and can choose the wrong order."], "caution": "Some of these results are doubtful; see the notes after them.", "values": {"sites": {"Fe": {"Vzz_1e21_V_per_m2": 2.1, "asymmetry": 0.0}, "Cu": {"Vzz_1e21_V_per_m2": -4.33, "asymmetry": 0.0, "Vzz_axis": "along c (towards a neighbouring Fe)", "isotope": "63Cu", "quadrupole_coupling_size_MHz": 23.0, "highest_NQR_line_MHz": 11.5}, "Ge": {"Vzz_1e21_V_per_m2": 7.07, "asymmetry": 0.7, "isotope": "73Ge", "quadrupole_coupling_size_MHz": 33.5, "highest_NQR_line_MHz": 5.36}}}, "structure": {"cell": {"a": 5.931, "c": 10.124}, "sites": [["Fe", "4a", 0, 0, 0.25], ["Cu", "4c", 0, 0, 0], ["Ge", "16l", 0.1543, 0.6543, 0.1385]], "relaxed_in": "r²SCAN", "starting_structure": "a calculated one from the Alexandria database"}, "ground_state": {"method": "r²SCAN", "program": "dft", "energy_above_hull_meV_per_atom": 195, "magnetic_order": "antiferromagnetic"}, "notes_on_the_results": {"notes": ["By Löwdin's projections, Cu's d orbitals hold 9.69 electrons, and dxy + dx²−y² − (dxz + dyz)/2 − dz² is +0.01, with z along the axis of Vzz. These counts move charge from anions to cations, so they compare only between sites with like neighbours, and to about 0.03 electron. A positive imbalance makes Vzz more positive, but uneven p orbitals, which aren't counted, often outweigh it.", "At Fe and Ge, a coarser mesh of k-points may change the gradient by up to a quarter, or by 0.04 × 10²¹ V/m² where it is small."]}, "run_times": {"this_property": ["r²SCAN single point with electric field gradients, 2 runs (24 atoms, spin-polarised): 1.9 min (294 k-points) and 2.0 min (512 k-points) on 16 vCPUs.", "r²SCAN single point (24 atoms, 294 k-points, spin-polarised): 92 s on 16 vCPUs (AMD EPYC).", "Together these used 88 vCPU-minutes."]}}